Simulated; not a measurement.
{"formula": "LiClF", "space_group": "P-1", "property": "refractive index and optical absorption", "method": {"name": "r²SCAN+rVV10 by independent particles, moved to HSE06's gap, without excitons, local fields, phonons or spin–orbit coupling", "program": "dft", "known_error": "In our tests on 54 crystals with direct gaps over 1.2 eV, it missed the refractive index measured below the gap by 3% on average, while Abbe numbers were about a quarter too high, and absorption near the edge was often only half the measured."}, "notes": ["Local fields would lower the index and the absorption most for light polarised perpendicular to its layers. In our tests on four layered semiconductors, that index less the one within the layers was 0.2 to 0.6 too high, so a large birefringence may be half the real one, and a small one many times too small or of the wrong sign.", "The onsets rest on HSE06's gap, which is too narrow in such halides, and leave out excitons, which lower a real edge and so take back part of that error. In our tests on five, that gap lay from 1.5 eV under the measured edge of absorption to 0.3 above it.", "Coordinates of k are in the reciprocal axes of the conventional cell.", "The remaining notes are on the crystal's structure and ground state.", "The gap of a halide in r²SCAN+rVV10 is typically 25 to 35% too narrow, by our tests."], "values": {"refractive_index_at_long_wavelengths": 1.59, "electronic_permittivity": 2.52, "refractive_index_at_589_nm": 1.61, "refractive_index_at_589_nm_by_polarisation": {"at 30° from a": 1.45, "at 26° from b": 1.45, "at 24° from c": 1.89}, "birefringence_at_long_wavelengths": 0.399, "birefringence_at_589_nm": 0.434, "abbe_number": 37, "onset_of_direct_absorption_at_1_per_μm_eV": 4.79, "onset_above_band_gap_eV": 0.08, "onset_of_direct_absorption_at_10_per_μm_eV": 6.45, "direct_absorption_at_589_nm_per_μm": 0, "efficiency_of_an_ideal_solar_cell_0.5_μm_thick_by_direct_absorption_percent": 0.0}, "structure": {"cell": {"a": 3.647, "b": 3.75, "c": 7.187, "alpha": 93.53, "beta": 93.03, "gamma": 90.15}, "sites": [["Li", "2i", 0.2527, 0.2515, 0.0205], ["Cl", "2i", 0.0823, 0.5884, 0.3793], ["F", "2i", 0.2563, 0.7573, 0.0504]], "relaxed_in": "r²SCAN+rVV10", "starting_structure": "a calculated one from the Alexandria database"}, "ground_state": {"method": "r²SCAN+rVV10", "program": "dft", "energy_above_hull_meV_per_atom": 108, "magnetic_order": "none"}, "notes_on_the_results": {"notes": ["Every transition is moved up by 1.29 eV, which makes the least direct gap 4.77 eV, as in HSE06. The band gap in HSE06 is 4.72 eV, and without phonons nothing is absorbed between the two.", "The transition across r²SCAN+rVV10's least direct gap, at a point near k = (0.05, 0.07, −0.45), is weak: its Kane energy 2|p|²/m is 0.04 eV, as a mean over polarisations. The first transition at that point whose mean Kane energy is 1 eV or more lies 1.89 eV higher.", "Some polarisation reaches 1 per μm at 4.77 eV, and at 4.97 eV all of them do, a spread of 0.19 eV. The first polarisation lies at 47° from a and the last at 39° from b, 85° apart.", "Up to 12 eV, the mean ε₂, smoothed by 0.1 eV, has peaks of 0.42 at 5.1 eV, 8.7 at 6.6 eV and 7.4 at 10.0 eV."]}, "run_times": {"this_property": ["HSE06 single point with band energies (6 atoms, 60 k-points, bands at 11 k-points): 4 s on 16 vCPUs (AMD EPYC).", "r²SCAN+rVV10 single point with independent-particle optics (6 atoms, 168 k-points, 84-point k-mesh for the optics, 38 bands, k·p interpolation between the k-points): 28 s on 4 vCPUs (Intel Xeon).", "r²SCAN+rVV10 single point with independent-particle optics (6 atoms, 168 k-points, 1 k-point for the optics, 11 empty bands): 14 s on 4 vCPUs (Intel Xeon).", "Together these used 3.9 vCPU-minutes."]}}